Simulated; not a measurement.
{"formula": "SrAl2Se4", "space_group": "Cccm", "property": "quasiparticle band gap", "method": {"name": "G₀W₀ from r²SCAN, without phonons or spin–orbit coupling, but for the values that name the coupling", "program": "dft", "known_error": "In our tests on 44 semiconductors without heavy atoms, none an oxide, G₀W₀ from r²SCAN missed the measured band gap by 0.15 eV on average, and was more often too wide."}, "notes": ["For the gap with spin–orbit coupling, each band edge is moved as the coupling moves it in r²SCAN.", "Excitons absorb light below this gap: by some tens of meV in a covalent semiconductor, by up to several tenths of an eV in an oxide, and by 1 to 4 eV where molecular ions or separate groups, such as NO₂⁻ or VO₄³⁻, hold them.", "The DFT code gives the quasiparticle levels, and our own scripts extrapolate them in plane waves and k-points and interpolate them onto a denser mesh of k-points.", "Coordinates of k are in the reciprocal axes of the conventional cell."], "caution": "Some of these results are doubtful; see the notes after them.", "structure": {"cell": {"a": 6.204, "b": 10.927, "c": 10.959}, "sites": [["Sr", "4a", 0, 0, 0.25], ["Al", "8l", 0.001, 0.2591, 0], ["Se", "8k", 0.25, 0.25, 0.1672], ["Se", "8l", 0.2365, 0.9167, 0]], "relaxed_in": "r²SCAN+rVV10", "starting_structure": "a calculated one from the Materials Project"}, "values": {"band_gap_eV": 4.79, "gap_type": "indirect, but nearly direct", "valence_top_at": "zone-boundary point k = (0, 0, 0.5)", "conduction_bottom_at": "Γ", "least_direct_gap_eV": 4.83, "least_direct_gap_at": "Γ", "numerical_error_eV": 0.06, "quasiparticle_weight_at_valence_top": 0.79, "quasiparticle_weight_at_conduction_bottom": 0.82, "gap_between_the_same_states_in_r²SCAN_eV": 3.78, "gap_between_the_same_states_with_bare_exchange_eV": 9.9, "band_gap_with_spin_orbit_eV": 4.75, "gap_type_with_spin_orbit": "direct, or nearly so", "valence_top_with_spin_orbit_at": "Γ", "least_direct_gap_with_spin_orbit_eV": 4.75}, "ground_state": {"method": "r²SCAN+rVV10", "program": "dft", "energy_above_hull_meV_per_atom": 0, "band_gap_eV": 3.63, "magnetic_order": "none"}, "notes_on_the_results": {"notes": ["G₀W₀ starts from r²SCAN without rVV10, whose gap on this structure is 3.68 eV.", "At their nearest, the two edges' k-points lie 0.29 Å⁻¹ apart.", "Other k-points, in another valley or along a flat band, lie so near an edge in energy that whether the gap is direct is too close to tell. Taken at face value, the valence band is 0.05 eV lower at Γ than at the zone-boundary point k = (0, 0, 0.5).", "In r²SCAN+rVV10 the conduction-band bottom lies elsewhere, at the zone-boundary point k = (0, 1, 0). G₀W₀ puts the band there 0.21 eV above its own bottom.", "On 18 k-points, with the screening and the empty bands cut off at 100 eV, G₀W₀'s gap is an unconverged 4.65 eV. Extrapolating the mesh, from 4 and 18 points, changes that by 0.00 eV. Extrapolating the basis, by runs with harder PAW files and cutoffs of up to 260 eV on a coarser mesh, and by a remainder that is fitted to higher cutoffs in small cells, changes it by +0.14 eV. The numerical error is about ±0.06 eV, mostly from the basis."]}, "run_times": {"this_property": ["G₀W₀@r²SCAN quasiparticle energies with their ground state, 3 runs (14 atoms): from 19 s (3 k-points, 923 bands, 100 eV screening cutoff) to 39 s (3 k-points, 1,003 bands, 105 eV screening cutoff) on 4 vCPUs (Intel Xeon), summing to 81 s.", "G₀W₀@r²SCAN quasiparticle energies with their ground state, 2 runs (14 atoms): 19 s (3 k-points, 1,884 bands, 165 eV screening cutoff) and 20 s (18 k-points, 923 bands, 100 eV screening cutoff) on 16 vCPUs (AMD EPYC).", "G₀W₀@r²SCAN quasiparticle energies with their ground state (14 atoms, 3 k-points, 3,632 bands, 260 eV screening cutoff): 72 s on 60 vCPUs (Intel Xeon).", "r²SCAN+rVV10 single point with band energies, 2 runs (14 atoms, 32 k-points): 7 s (bands at 6 k-points) and 12 s (bands at 1 k-point) on 4 vCPUs.", "r²SCAN single point, 2 runs (14 atoms): 10 s (32 k-points) and 17 s (108 k-points) on 4 vCPUs (AMD EPYC).", "r²SCAN single point with band energies (14 atoms, 32 k-points, bands at 57 k-points): 11 s on 16 vCPUs (AMD EPYC).", "r²SCAN single point with band energies (14 atoms, 32 k-points, bands at 26 k-points): 15 s on 4 vCPUs (AMD EPYC).", "r²SCAN+SOC single point with band energies (14 atoms, 32 k-points, with a search for the band edges over many further k-points): 17 s on 16 vCPUs (AMD EPYC).", "r²SCAN single point with band energies (14 atoms, 32 k-points, bands at 1 k-point): 8 s on 4 vCPUs (AMD EPYC).", "Together these used 1.7 vCPU-hours."]}}